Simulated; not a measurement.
{"formula": "YPd5S", "space_group": "P4/mmm", "property": "electric field gradients and quadrupole couplings", "method": {"name": "r²SCAN", "program": "dft", "known_error": "In our tests on 74 crystals, 83 quadrupole couplings of various elements lay typically 10% from the measured ones, and within 25% four times in five, though small ones can be far off."}, "notes": ["The gradients are for atoms at rest. Vzz is the tensor's principal value of largest size. A coupling is the size of eQVzz/h, for the isotope's tabulated quadrupole moment Q (Stone, IAEA, INDC(NDS)-0833, 2021). A site's number counts its element's sites in the structure's order."], "caution": "Some of these results are doubtful; see the notes after them.", "values": {"sites": {"Y": {"Vzz_1e21_V_per_m2": 0.21, "asymmetry": 0.0}, "Pd1": {"Vzz_1e21_V_per_m2": null}, "Pd2": {"Vzz_1e21_V_per_m2": null}, "S": {"Vzz_1e21_V_per_m2": 4.77, "asymmetry": 0.0, "Vzz_axis": "along c", "isotope": "33S", "quadrupole_coupling_size_MHz": 8.0, "highest_NQR_line_MHz": 4.0}}}, "structure": {"cell": {"a": 4.065, "c": 7.015}, "sites": [["Y", "1a", 0, 0, 0], ["Pd", "1c", 0.5, 0.5, 0], ["Pd", "4i", 0, 0.5, 0.2953], ["S", "1d", 0.5, 0.5, 0.5]], "relaxed_in": "r²SCAN", "starting_structure": "a guess, made by putting other elements into a structure that a learned potential had relaxed, and scaling its cell"}, "ground_state": {"method": "r²SCAN", "program": "dft", "energy_above_hull_meV_per_atom": 125, "magnetic_order": "none"}, "notes_on_the_results": {"notes": ["In 10²¹ V/m², Vzz comes out as −6.94 (asymmetry 0.00) at Pd1 and +1.72 (asymmetry 0.06) at Pd2. That isn't given as a value, since it's what is left of large parts that cancel, on which our codes have disagreed.", "By Löwdin's projections, S's p orbital along the axis of Vzz holds 1.39 electrons, and the two across it 1.52 each on average. These counts move charge from anions to cations, so they compare only between sites with like neighbours, and to about 0.03 electron. In our tests an imbalance of under 0.2 electron followed the gradient poorly.", "At Y, a coarser mesh of k-points may change the gradient by up to a quarter, or by 0.04 × 10²¹ V/m² where it is small."]}, "run_times": {"this_property": ["r²SCAN single point with electric field gradients (7 atoms, 3,200 k-points): 12 s on 16 vCPUs (AMD EPYC).", "r²SCAN single point with electric field gradients (7 atoms, 1,536 k-points): 22 s on 4 vCPUs (AMD EPYC).", "r²SCAN single point (7 atoms, 720 k-points): 15 s on 4 vCPUs (AMD EPYC).", "Together these used 5.7 vCPU-minutes."]}}